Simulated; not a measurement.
{"property": "how strain changes a hop's barrier", "host": "orthorhombic Si2N2O", "formula": "Si2N2O", "defect": "an interstitial Ru", "symbol": "Ru_i", "method": "Plane-wave PAW DFT, in a supercell of 160 sites with one k-point away from Γ, Gaussian smearing of 0.01 eV and no symmetry, at 0 K and without vibrations, dispersion or spin–orbit coupling. The starts are the lowest form and the highest saddle of the lowest path for long-range travel that a search with elastic bands had found in r²SCAN, without strain and with an older build. r²SCAN relaxed the atoms to 0.005 eV/Å without strain, and to 0.01 at each strain of the series. The saddle, to twice those forces, came from a minimum-mode search that tested its curvature and order once but not its ends, and was mostly followed by relaxations across that mode and our own Newton steps along it. HSE06 and PBEsol each moved the atoms again, without strain. Each method has its own lattice and elastic constants, and its cutoff's middle is 570 eV in r²SCAN, 510 eV in HSE06 and 510 eV in PBEsol. Each relaxed cell was searched for lower electronic states, with an open shell's net spin held. A strained one starts from the unstrained structure and magnetic order, so another form may come lower under strain. Dipoles come from the stress less the perfect supercell's, averaged over the defect's own symmetry. Charged formation energies have Kumagai and Oba's correction, with r²SCAN's static permittivity and its slope in the strain. Their dipoles take the band edge's own slope, in place of the program's estimated offset. A barrier is a plain difference of energies.", "known_error": "This kind missed its check against measurements. The main methods missed five measured migration volumes, all small, by 93% of their mean size on average. Only one was in a host with a gap, germanium, where r²SCAN has the right sign but over twice the size. No saddle's anisotropy was checked. A migration volume can depend on the supercell's size, mostly in oxides and Ge. In r²SCAN a larger supercell changed 13 of 77 migration volumes by over 10% and 0.5 Å³, with a median of 19% among those. Ten of them were among the 32 in oxides, and two among the five in Ge.", "definitions": "Strain and stress are positive in tension. The conventional cell's a lies along x and its b in the plane of x and y, and tensors are listed as xx, yy, zz, yz, xz and xy. The elastic dipole is minus the formation energy's slope in the strain, with the atoms' chemical potentials fixed. The relaxation volume is that energy's slope in the pressure, where 1 Å³ is 6.24 meV/GPa. It's the crystal's change of volume at a fixed number of sites. An atom's listed neighbours are only its nearest, and may leave out bonds that are over about a tenth longer. A charged defect's values depend on where its electrons go, and have the Fermi level tied to the valence band's top unless they name the conduction band. Where a strain splits either edge, dipoles and slopes take its mean. The barrier is the saddle's energy over the lowest form's, which needn't lie beside it, and leaves out the defect's formation. The migration dipole is the saddle's less the mean over the lowest form's orientations, and a positive migration volume means that pressure raises the barrier. Under biaxial strain the crystal is a film on the named plane with a free face, and under uniaxial stress a bar along the named direction with free sides, both by linear elasticity.", "notes": ["Another form lay within 0.15 eV of the lowest, and could fall below it under strain.", "This charge needn't be the stable one at a given Fermi level.", "Without strain, one such path runs only along one line, or any equivalent one, and the search found none as low that spreads further.", "All the methods share a supercell and k-point that needn't have the host's symmetry. Where an unpaired electron has nearly equal orbitals to choose from, that can pick one or turn the dipole."], "host_crystal": {"space_group": "Cmc2_1", "a_b_c_Å": {"r²SCAN": [8.885, 5.501, 4.856], "HSE06": [8.887, 5.506, 4.857], "PBEsol": [8.92, 5.517, 4.864]}, "volume_per_atom_Å3": {"r²SCAN": 11.87, "HSE06": 11.88, "PBEsol": 11.97}, "bulk_modulus_GPa": {"r²SCAN": 134, "HSE06": 143, "PBEsol": 123}, "elastic_constants_in_r²SCAN_GPa": {"C11": 322, "C12": 78, "C13": 51, "C22": 245, "C23": 31, "C33": 338, "C44": 144, "C55": 64, "C66": 79}, "band_gap_eV": {"r²SCAN": 5.63, "HSE06": 6.59, "PBEsol": 4.95}, "gap_under_pressure_meV_per_GPa": {"r²SCAN": 66.4, "HSE06": 57.8, "PBEsol": 64.8}}, "lowest_form": {"charge": 1, "net_spin_μB": 3, "structure_in_r²SCAN": {"point_group_within_0.04_Å": "m", "in_words": "One Ru lies between the sites, with 2 O at 2.28 to 2.42 Å and 2 N at 2.39 Å. The largest moments, in μB, are 2.52 on Ru.", "nearest_atoms_Å": ["Ru 0.00 0.00 0.00", "O 0.00 -0.69 2.17", "N -1.91 -1.14 -0.88", "N 1.91 -1.14 -0.88", "O 0.00 2.40 -0.37"]}, "Bader_charges_and_volumes_in_r²SCAN": "Ru +0.67 e and 18.1 Å³; the perfect host's N -2.41 e and 17.5 Å³; the perfect host's O -1.70 e and 17.9 Å³; the perfect host's Si +3.26 e and 3.0 Å³", "elastic_dipole_eV": {"r²SCAN": [-1.0, -0.7, 1.1, -0.3, 0.0, 0.0], "HSE06": [-1.1, -0.5, 0.9, -0.3, 0.0, 0.0], "PBEsol": [-3.8, -3.4, -0.4, -0.2, 0.0, 0.0]}, "relaxation_volume_Å3": {"r²SCAN": -0.3, "HSE06": -0.2, "PBEsol": -3.3}, "relaxation_volume_with_the_Fermi_level_at_the_conduction_band_Å3": {"r²SCAN": 10.3, "HSE06": 9.0, "PBEsol": 7.1}}, "saddle": {"charge": 1, "net_spin_μB": 3, "structure_in_r²SCAN": {"point_group_within_0.04_Å": "1", "in_words": "One Ru lies between the sites, with 2 O at 2.14 to 2.17 Å, 1 N at 2.45 Å and 1 Si at 2.63 Å. The largest moments, in μB, are 2.53 on Ru.", "nearest_atoms_Å": ["Ru 0.00 0.00 0.00", "O 0.18 -1.75 1.22", "O 0.18 1.67 -1.38", "N -2.27 -0.71 0.61", "Si -1.45 1.92 -1.09"]}, "Bader_charges_and_volumes_in_r²SCAN": "Ru +0.66 e and 19.6 Å³", "elastic_dipole_eV": {"r²SCAN": [2.1, 7.6, 4.1, -2.5, 0.6, 0.6], "HSE06": [1.9, 7.9, 4.2, -2.5, 0.6, 0.5], "PBEsol": [-0.1, 5.0, 3.3, -1.6, 0.8, 0.5]}, "relaxation_volume_Å3": {"r²SCAN": 6.1, "HSE06": 5.7, "PBEsol": 4.0}, "relaxation_volume_with_the_Fermi_level_at_the_conduction_band_Å3": {"r²SCAN": 16.7, "HSE06": 15.0, "PBEsol": 14.4}}, "hop": {"largest_moves_between_its_ends": "Ru by (0.0, -1.8, -2.4) Å", "barrier_eV": {"r²SCAN": 0.61, "HSE06": 0.59, "PBEsol": 0.59}, "migration_dipole_eV": {"r²SCAN": [3.1, 8.3, 3.1, -2.5, 0.6, 0.6], "HSE06": [3.1, 8.4, 3.3, -2.5, 0.6, 0.5], "PBEsol": [3.7, 8.4, 3.7, -1.6, 0.8, 0.5]}, "migration_volume_Å3": {"r²SCAN": 6.4, "HSE06": 6.0, "PBEsol": 7.3}, "slopes_of_the_barrier": {"meV_per_%_of_biaxial_strain": {"(0 0 1)": {"r²SCAN": -107, "HSE06": -105, "PBEsol": -112}}, "meV_per_%_of_strain_under_uniaxial_stress": {"[1 0 0]": {"r²SCAN": -2, "HSE06": 2, "PBEsol": -7}}}, "classical_rates_with_an_assumed_prefactor_of_1e13_per_s": {"at_400_°C": {"log10_of_hops_per_s": {"r²SCAN": 8.4, "HSE06": 8.6, "PBEsol": 8.6}, "factor_at_1_GPa_of_pressure": {"r²SCAN": 0.5, "HSE06": 0.53, "PBEsol": 0.45}, "range_of_the_methods_in_decades": 0.2}}}, "agreement_of_the_methods": "Each of the defect's volumes and slopes has 3 methods. Of the 6 that aren't close to zero, they agree on every sign, and their range is a median 25% of the largest size.", "series_in_r²SCAN": {"hydrostatic_pressure": {"volume_change_%": [-1.5, 0.0, 1.5], "pressure_GPa": [1.95, 0.0, -2.08], "lowest_form": {"mean_distance_from_Ru_to_its_2_nearest_O_Å": [2.325, 2.352, 2.382]}, "saddle": {"mean_distance_from_Ru_to_its_2_nearest_O_Å": [2.146, 2.158, 2.17]}, "barrier_eV": [0.689, 0.608, 0.532]}, "biaxial_strain_on_(0 0 1)": {"strain_%": [-2.0, -1.0, 0.0, 1.0, 2.0], "stress_GPa": [-6.44, -3.37, 0.0, 3.68, 7.53], "volume_change_per_unit_strain": 1.76, "lowest_form": {"mean_distance_from_Ru_to_its_2_nearest_O_Å": [2.285, 2.317, 2.352, 2.389, 2.428]}, "saddle": {"mean_distance_from_Ru_to_its_2_nearest_O_Å": [2.129, 2.143, 2.158, 2.172, 2.185]}, "barrier_eV": [0.84, 0.72, 0.608, 0.508, 0.421]}, "uniaxial_stress_along_[1 0 0]": {"strain_%": [-1.0, 0.0, 1.0], "stress_GPa": [-2.91, 0.0, 2.94], "volume_change_per_unit_strain": 0.57, "lowest_form": {"mean_distance_from_Ru_to_its_2_nearest_O_Å": [2.343, 2.352, 2.36]}, "saddle": {"mean_distance_from_Ru_to_its_2_nearest_O_Å": [2.157, 2.158, 2.158]}, "barrier_eV": [0.611, 0.608, 0.607]}}, "run_times": ["r²SCAN relaxation and search for lower states of the perfect supercell, in the DFT code (160 atoms): 101 s on 8 vCPUs (AMD EPYC).", "r²SCAN relaxation and search for lower states, in the DFT code (161 atoms): 420 s on 8 vCPUs (Intel Xeon).", "r²SCAN relaxations and searches for lower states under strain of the perfect supercell, in the DFT code, 3 runs (160 atoms): 156 to 574 s each on 8 vCPUs (AMD EPYC).", "r²SCAN relaxations and searches for lower states under strain, in the DFT code (161 atoms): 1,388 s on 8 vCPUs (AMD EPYC).", "r²SCAN saddle search and search for lower states, in the DFT code (161 atoms): 4,381 s on 8 vCPUs (Intel Xeon).", "r²SCAN saddle searches and searches for lower states under strain, in the DFT code (161 atoms): 3,341 s on 8 vCPUs (Intel Xeon).", "HSE06 relaxation and search for lower states of the perfect supercell, in the DFT code (160 atoms): 24 s on one H200.", "HSE06 relaxation and search for lower states, in the DFT code (161 atoms): 33 s on one H100.", "HSE06 saddle search and search for lower states, in the DFT code (161 atoms): 45 s on one H100.", "PBEsol relaxation and search for lower states of the perfect supercell, in the DFT code (160 atoms): 53 s on 8 vCPUs (AMD EPYC).", "PBEsol relaxation and search for lower states, in the DFT code (161 atoms): 112 s on 8 vCPUs (AMD EPYC).", "PBEsol saddle search and search for lower states, in the DFT code (161 atoms): 343 s on 8 vCPUs (AMD EPYC)."]}